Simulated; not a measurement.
{"formula": "Cu2AlBSe4", "space_group": "I-4", "property": "point defect", "of": {"defect": "Mg on Al's site"}, "method": {"name": "r²SCAN supercell at one k-point, searched from several starting structures in PBEsol, corrected for its size, and set against HSE06's band edges", "program": "VASP 6.6.1, with our DFT code for the band edges and the permittivity, and pydefect 0.10.1 for the correction", "known_error": "Twenty-four acceptors' levels were 0.26 eV from measured ones on average, and mostly too deep; formation energies were 0.5 eV off for Schottky and Frenkel pairs, nearly all in halides, and a like calculation of neutral oxygen vacancies was 0.8 eV off."}, "notes": ["Charges from +1 to −1 were calculated, in a supercell of 48 atoms whose images lie 10.0 Å apart. There, at one mean-value k-point, away from Γ, VASP relaxed eight defect structures with PBEsol, and then, with r²SCAN, the best at each charge that the defect held. A relaxation stops, often at its first step in the second functional, once it is predicted to gain under 4 meV more in the first or 8 meV in the second, and that gain is counted. One that runs out of steps may have up to 50 meV left. The size correction (after Kumagai and Oba) uses a static permittivity of 9.5.", "The remaining notes are on the crystal's structure and ground state.", "r²SCAN puts Cu's and Ag's filled d levels too high, so such a compound's gap is typically 0.6 to 1.1 eV too narrow, and can close."], "caution": "Some of these results are doubtful; see the notes after them.", "structure": {"cell": {"a": 5.424, "c": 10.442}, "sites": [["Cu", "2a", 0, 0, 0], ["Cu", "2c", 0, 0.5, 0.25], ["Al", "2b", 0, 0, 0.5], ["B", "2d", 0, 0.5, 0.75], ["Se", "8g", 0.222, 0.2754, 0.8645]], "relaxed_in": "r²SCAN", "starting_structure": "a calculated one from the Open Quantum Materials Database"}, "values": {"host_band_gap_eV": 2.64, "stable_charges": [0, -1], "transition_levels": [{"charges": "0/-1", "above_valence_band_eV": 0.1, "below_conduction_band_eV": 2.54, "kind": "shallow acceptor"}], "formation_energy_with_fermi_level_at_valence_band_top_eV": {"0": 0.95, "-1": 1.05}, "formation_energy_with_fermi_level_in_mid_gap_eV": -0.27, "growth_for_these_energies": {"favours_the_defect": "most", "chemical_potentials_from_elements_at_0_K_eV": {"Mg": -2.84, "Al": -2.47}, "in_equilibrium_with": ["the phases into which the crystal would decompose, in its place", "solid BSe from our own calculations", "solid CuAlSe₂ from the Materials Project", "solid Cu₃BSe₄ from Alexandria", "solid MgSe from the Materials Project"]}}, "ground_state": {"method": "r²SCAN", "program": "our DFT code", "energy_above_hull_meV_per_atom": 35, "magnetic_order": "none"}, "notes_on_the_results": {"notes": ["Aligned by the mean electrostatic potential, HSE06's valence-band top lies 0.63 eV below r²SCAN's, and its conduction-band bottom 0.16 eV above r²SCAN's, whose gap is 1.84 eV with the supercell's settings. Unless it is said below, a deep level stays put while those edges move, so its depth changes by that edge's shift.", "The level (0/−1) is shallow: no deeper state of its hole was found by a search that began in PBEsol, and a hydrogen-like model with a calculated band mass of 0.65 free-electron masses binds it by roughly 0.099 eV.", "At a charge of −1, it has 4 Se at 2.49 Å, where Al had 4 Se at 2.40 Å.", "These energies put the crystal 35 meV per atom above its competing phases of other formulas, so it is taken as level with them, which narrows the chemical potentials' range or fixes them.", "With the Fermi level at the valence-band top, the formation energy is 1.34 eV at a charge of +1. By these runs that charge is never stable, and in a larger cell the defect may not keep it.", "With the Fermi level less than 1.59 eV below the conduction-band bottom its energy is below zero, so it would form until it had pushed the Fermi level back.", "Only the nearest neighbours are listed, so longer bonds may be left out. HSE06 often makes so wide a gap too narrow, by a few tenths of an eV or, in the widest, by over 2 eV, so levels may lie further from one edge or both than is given, and one just inside the true gap may be missed. The edges' error also passes into the formation energies of charged states, and of those with a shallow or localised carrier."]}, "run_times": {"this_property": ["Our DFT code, r²SCAN single point (8 atoms, 75 k-points): 7 s on 4 vCPUs (AMD EPYC).", "Our DFT code, HSE06 single point with band energies (8 atoms, 75 k-points, bands at 3 k-points): 53 s on 16 vCPUs (AMD EPYC).", "Our DFT code, r²SCAN single point with band energies (8 atoms, 128 k-points, bands at 4 k-points): 8 s on 4 vCPUs (AMD EPYC).", "Our DFT code, r²SCAN DFPT Γ-point phonons, permittivity and Born charges with their ground state (8 atoms, 5×5×5 k-mesh, further k-points of its own for the field's response): 35 s on 16 vCPUs (AMD EPYC).", "pydefect, finite-size charge corrections, 9 runs: 2 s each on 4 vCPUs (AMD EPYC), summing to 18 s.", "Its runs, timed or not, include those on the perfect crystal, and any on an element, but not those behind its hull of competing phases."]}}